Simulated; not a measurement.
{"formula": "Ag2HgSnI6", "space_group": "P1", "property": "Bader charges", "method": {"name": "r²SCAN+rVV10, with Bader's analysis of the density", "program": "our DFT code", "known_error": "In our tests on over 100 crystals, our DFT code's and VASP's mean charges of an element differed by 0.01 e in the median, and by about 0.3 e at most, in perchlorates, where our DFT code's match a calculation with all the electrons."}, "notes": ["Sites are numbered by element in the order of the structure's list, and are given only where an element's atoms differ by 0.05 e or more.", "A Bader charge is not an oxidation state: in a salt it's usually smaller, and in an alloy it also counts how the atoms share the space.", "Our own script averages the atoms' charges, and gives any maximum of the density on a bond between two like atoms of a non-metal or metalloid to those atoms.", "The values leave out spin–orbit coupling.", "The remaining notes are on the crystal's structure and ground state.", "r²SCAN+rVV10 puts Cu's and Ag's filled d levels too high, so such a compound's gap is typically 1 to 2 eV too narrow, and can close."], "caution": "The crystal's structure or ground state is in some doubt; see the notes after the results.", "structure": {"cell": {"a": 7.43, "b": 7.811, "c": 7.798, "alpha": 60.38, "beta": 69.15, "gamma": 80.21}, "sites": [["Ag", "1a", 0, 0, 0], ["Ag", "1a", 0.2107, 0.659, 0.6058], ["Hg", "1a", 0.7431, 0.6624, 0.7622], ["Sn", "1a", 0.9744, 0.3276, 0.3568], ["I", "1a", 0.2073, 1.0124, 0.2554], ["I", "1a", 0.2267, 0.6644, 0.9531], ["I", "1a", 0.2344, 0.3075, 0.5955], ["I", "1a", 0.6927, 0.6958, 0.4137], ["I", "1a", 0.7161, 0.2999, 0.1027], ["I", "1a", 0.71, 0.9965, 0.805]], "relaxed_in": "r²SCAN+rVV10", "starting_structure": "a calculated one from the Alexandria database"}, "values": {"mean_charges_e": {"Ag": 0.36, "Hg": 0.42, "Sn": 0.97, "I": -0.35}, "charges_of_unlike_sites_e": {"Ag1": 0.4, "Ag2": 0.32, "I1": -0.4, "I2": -0.41, "I3": -0.4, "I4": -0.31, "I5": -0.29, "I6": -0.3}, "mean_basin_volumes_Å3": {"Ag": 22.5, "Hg": 26.8, "Sn": 25.8, "I": 44.7}}, "ground_state": {"method": "r²SCAN+rVV10", "program": "our DFT code", "energy_above_hull_meV_per_atom": 29, "magnetic_order": "none"}, "notes_on_the_results": {"notes": ["The remaining notes are on the crystal's structure and ground state.", "The crystal's relaxation moved far from the starting structure."]}, "run_times": {"this_property": ["Our DFT code, r²SCAN+rVV10 single point with Bader charges (10 atoms, 5×5×5 k-mesh): 35 s on 16 vCPUs (Intel Xeon)."]}}